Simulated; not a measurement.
{"formula": "NbRuRhGa", "space_group": "F-43m", "property": "Mössbauer parameters", "of": {"nucleus": "99Ru"}, "method": {"name": "r²SCAN", "program": "dft", "known_error": "In our tests its isomer shifts missed 11 measured ones by 0.06 mm/s on average, of a range of 1.9."}, "notes": ["The parameters are for atoms at rest. Velocities are for the γ ray of 89.4 keV.", "The hyperfine field rests on the calculated magnetic order, leaves out its orbital and dipolar parts, which can be as large, and isn't given as a value. In our tests on two oxides, with parallel spins, it was 0.9 and 2.9 times the measured one.", "The isomer shift is against Ru metal, from the density at the nucleus by a straight line that is fitted to the measured shifts of 11 sites. Four of those are complex ions, which we calculated in salts of our own choice."], "caution": "The crystal's structure or ground state is in some doubt; see the notes after the results.", "values": {"sites": {"Ru": {"isomer_shift_mm_per_s": -0.34, "quadrupole_coupling_mm_per_s": 0, "contact_hyperfine_field_T": null}}}, "structure": {"cell": {"a": 6.186}, "sites": [["Nb", "4a", 0, 0, 0], ["Ru", "4c", 0.25, 0.25, 0.25], ["Rh", "4d", 0.75, 0.75, 0.75], ["Ga", "4b", 0.5, 0.5, 0.5]], "relaxed_in": "r²SCAN", "starting_structure": "a calculated one from the Alexandria database"}, "ground_state": {"method": "r²SCAN", "program": "dft", "energy_above_hull_meV_per_atom": 102, "magnetic_order": "ferromagnetic", "kind_of_order_is_decided_in_this_method": false}, "notes_on_the_results": {"notes": ["At Ru the calculation gives a contact hyperfine field of +29.0 T, counted as positive along the crystal's net spin moment.", "By Löwdin's projections, Ru's d orbitals hold 7.43 electrons. These counts move charge from anions to cations, so they compare only between sites with like neighbours, and to about 0.03 electron.", "The remaining notes are on the crystal's structure and ground state.", "The magnetic order is undecided, since the lowest states are too close to rank with confidence. DFT often gives a metal weak moments that the real one lacks, so this one's may not be real.", "The ground state leaves out spin–orbit coupling, which is strong on Rh, and can change or remove the moments, and with them the order and any gap."]}, "run_times": {"this_property": ["r²SCAN single point with electric field gradients (4 atoms, 26×26×26 k-mesh, spin-polarised): 51 s on 16 vCPUs (Intel Xeon).", "r²SCAN single point with electric field gradients (4 atoms, 19×19×19 k-mesh, spin-polarised): 92 s on 4 vCPUs (Intel Xeon).", "r²SCAN single point (4 atoms, 16×16×16 k-mesh, spin-polarised): 55 s on 4 vCPUs (Intel Xeon).", "Together these used 23 vCPU-minutes."]}}